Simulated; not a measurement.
{"formula": "Ti3GaC", "space_group": "Cmcm", "property": "Bader charges", "method": {"name": "r²SCAN, with Bader's analysis of the density", "program": "our DFT code", "known_error": "In our tests on over 100 crystals, our DFT code's and VASP's mean charges of an element differed by 0.01 e in the median, and by about 0.3 e at most, in perchlorates, where our DFT code's match a calculation with all the electrons."}, "notes": ["Sites are numbered by element in the order of the structure's list, and are given only where an element's atoms differ by 0.05 e or more.", "A Bader charge is not an oxidation state: in a salt it's usually smaller, and in an alloy it also counts how the atoms share the space.", "Our own script averages the atoms' charges, and gives any maximum of the density on a bond between two like atoms of a non-metal or metalloid to those atoms.", "Electrons between the atoms, as in an electride, count as an atom's unless the density has a maximum there."], "structure": {"cell": {"a": 3.132, "b": 10.676, "c": 8.406}, "sites": [["Ti", "4c", 0, 0.0394, 0.25], ["Ti", "8f", 0, 0.3723, 0.0406], ["Ga", "4c", 0, 0.7489, 0.25], ["C", "4a", 0, 0, 0]], "relaxed_in": "r²SCAN", "starting_structure": "a calculated one from the Open Quantum Materials Database"}, "values": {"mean_charges_e": {"Ti": 1.27, "Ga": -1.63, "C": -2.19}, "charges_of_unlike_sites_e": {"Ti1": 1.18, "Ti2": 1.32}, "mean_basin_volumes_Å3": {"Ti": 11.1, "Ga": 23.2, "C": 13.7}}, "ground_state": {"method": "r²SCAN", "program": "our DFT code", "energy_above_hull_meV_per_atom": 0, "magnetic_order": "none"}, "run_times": {"this_property": ["Our DFT code, r²SCAN single point with Bader charges (10 atoms, 648 k-points): 23 s on 4 vCPUs (AMD EPYC)."]}}